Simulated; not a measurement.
{"formula": "C6H12N2O5", "space_group": "C2/c", "property": "refractive index and optical absorption", "method": {"name": "r²SCAN+rVV10 by independent particles, moved to HSE06's gap, without excitons, local fields, phonons or spin–orbit coupling", "program": "dft", "known_error": "In our tests on three crystals of molecules or rare-gas atoms the refractive index was 6 to 9% too high, partly because their relaxed cells are denser than the measured ones."}, "notes": ["The onsets rest on HSE06's gap, which is too narrow in such crystals, and leave out excitons, which lower a real edge and so take back much of that error, or reverse it. In our two tests, that gap lay 0.3 and 0.4 eV above the measured edge of absorption.", "Coordinates of k are in the reciprocal axes of the conventional cell.", "The remaining notes are on the crystal's structure and ground state.", "In a crystal of molecules, the gap in r²SCAN+rVV10 was typically 35 to 45% narrower than by G₀W₀ in our tests."], "values": {"refractive_index_at_long_wavelengths": 1.58, "electronic_permittivity": 2.48, "refractive_index_at_589_nm": 1.59, "refractive_index_at_589_nm_by_polarisation": {"at 23° from c": 1.56, "along b": 1.57, "at 33° from a": 1.64}, "birefringence_at_long_wavelengths": 0.083, "birefringence_at_589_nm": 0.087, "abbe_number": 67, "onset_of_direct_absorption_at_1_per_μm_eV": 7.34, "onset_above_band_gap_eV": 0.14, "onset_of_direct_absorption_at_10_per_μm_eV": 7.8, "direct_absorption_at_589_nm_per_μm": 0, "efficiency_of_an_ideal_solar_cell_0.5_μm_thick_by_direct_absorption_percent": 0.0}, "structure": {"cell": {"a": 13.913, "b": 4.997, "c": 11.844, "beta": 99.96}, "sites": [["C", "8f", 0.0658, 0.0659, 0.1999], ["C", "8f", 0.1438, 0.1086, 0.6666], ["C", "8f", 0.1634, 0.4596, 0.5409], ["H", "8f", 0.0256, 0.1712, 0.1249], ["H", "8f", 0.0494, 0.3863, 0.926], ["H", "8f", 0.1014, 0.2141, 0.2619], ["H", "8f", 0.1626, 0.2294, 0.9329], ["H", "8f", 0.1775, 0.2314, 0.7385], ["H", "8f", 0.2002, -0.013, 0.638], ["O", "4e", 0, 0.9054, 0.25], ["O", "8f", 0.1003, 0.2813, 0.5736], ["O", "8f", 0.2491, 0.4727, 0.5885], ["N", "8f", 0.1222, 0.3866, 0.9535]], "relaxed_in": "r²SCAN+rVV10", "starting_structure": "a measured one from the Crystallography Open Database"}, "ground_state": {"method": "r²SCAN+rVV10", "program": "dft", "energy_above_hull_meV_per_atom": 166, "magnetic_order": "none"}, "notes_on_the_results": {"notes": ["Every transition is moved up by 1.29 eV, which makes the least direct gap 7.32 eV, as in HSE06. The band gap in HSE06 is 7.20 eV, and without phonons nothing is absorbed between the two.", "The transition across r²SCAN+rVV10's least direct gap, at the zone-boundary point k = (1, 0, 0), is weak: its Kane energy 2|p|²/m is 0.10 eV, as a mean over polarisations. The first transition at that point whose mean Kane energy is 1 eV or more lies 0.50 eV higher.", "Some polarisation reaches 1 per μm at 7.32 eV, and at 7.40 eV all of them do, a spread of 0.08 eV. The first polarisation lies at 38° from c and the last along b, 90° apart.", "Up to 14 eV, the mean ε₂, smoothed by 0.1 eV, has a peak of 2.2 at 8.2 eV.", "The remaining notes are on the crystal's structure and ground state.", "Its volume ends 9% smaller than in the measured structure from which it began. The calculation leaves out thermal and zero-point expansion."]}, "run_times": {"this_property": ["HSE06 single point with band energies (50 atoms, 16 k-points, bands at 4 k-points): 19 s on 16 vCPUs (AMD EPYC).", "r²SCAN+rVV10 single point with independent-particle optics (50 atoms, 48 k-points, 24-point k-mesh for the optics, 190 bands, k·p interpolation between the k-points): 30 s on 16 vCPUs (AMD EPYC).", "r²SCAN+rVV10 single point with independent-particle optics (50 atoms, 48 k-points, 1 k-point for the optics, 81 empty bands): 20 s on 16 vCPUs (AMD EPYC).", "Together these used 18 vCPU-minutes."]}}